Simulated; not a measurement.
{"formula": "LiCaAlF6", "space_group": "P-31c", "property": "the elastic constants, and the bulk, shear and Young's moduli", "method": {"name": "small strains, starting from the crystal as relaxed in optB86b-vdW", "program": "VASP 6.6.1", "run_in": "optB86b-vdW", "as_run": ["VASP strained the relaxed crystal, in optB86b-vdW."], "in_general": "The cell is strained slightly along each independent direction, its atoms are relaxed, and the elastic constants are read from the stresses, in the ground state's own method and magnetic order. The moduli are Hill's means for a dense polycrystal at 0 K. They say how a perfect crystal gives at first, and nothing of when it yields or breaks. Our DFT code, VASP or ABINIT gives the forces and stresses, and our own scripts fit the constants to them. Outside our DFT code they also relax the atoms, and they correct VASP's stress for its cutoff."}, "notes": ["VASP strained the relaxed crystal, in optB86b-vdW."], "values": {"bulk_modulus_in_GPa": 71, "shear_modulus_in_GPa": 38, "Young's_modulus_in_GPa": 97}, "structure": {"cell": {"a": 5.025, "c": 9.635}, "sites": [["Li", "2c", "1/3", "2/3", 0.25], ["Ca", "2b", 0, 0, 0], ["Al", "2d", "2/3", "1/3", 0.25], ["F", "12i", 0.028, 0.375, 0.6423]], "relaxed_in": "optB86b-vdW", "starting_structure": "a measured one from the Crystallography Open Database"}, "notes_on_the_results": {"notes": ["Elastic constants in GPa (atoms relaxed under strains of about 1%, x along a and y in the plane of a and b): C₁₁ = 120, C₁₂ = 42.5, C₁₃ = 51.8, C₃₃ = 106, C₄₄ = 51.7, C₁₅ = 18.4.", "A polycrystal, by Hill's mean: bulk modulus 70.9 GPa, shear modulus 38.2 GPa, Young's modulus 97.2 GPa, Poisson's ratio 0.27."]}, "run_times": {"this_calculation": ["The learned potential PET-OMat, finite-difference Hessian to precondition DFT's relaxation, 5 runs (18 atoms): 10 to 13 s each on 4 vCPUs (AMD EPYC), summing to 60 s.", "VASP, optB86b-vdW relaxation in a fixed cell for the elastic constants, 5 runs (18 atoms, 108 k-points): from 78 s (2 steps) to 6.2 min (3 steps) on 32 vCPUs, summing to 19 min.", "Together these used 10 vCPU-hours."]}}